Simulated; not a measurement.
{"formula": "NbTe2", "space_group": "R3m", "property": "band gap", "method": {"name": "HSE06, without phonons or spin–orbit coupling", "program": "dft", "known_error": "In our tests HSE06 left no gap in two magnets that are measured to have one of about 1 eV or more."}, "notes": ["The calculation keeps the crystal's symmetry, so it could miss a gap that needs orbitals or charges to order, or atoms to pair.", "Spin–orbit coupling, which is left out, can open a gap in a partly filled 4d or 5d shell.", "An atomic sphere holds only a third to three quarters of a 4d or 5d ion's spin.", "The remaining notes are on the crystal's structure and ground state.", "r²SCAN+rVV10 can give a metal moments that are too large, or that the real one lacks, and can choose the wrong order."], "caution": "The crystal's structure or ground state is in some doubt; see the notes after the results.", "values": {"band_gap_eV": 0.0, "sizes_of_the_largest_moments_within_atomic_spheres_μB": {"Nb": 0.69}}, "measured": ["Measured on NbTe2 (phase not stated): band gap 0 eV (metallic, no gap).", "Measured on NbTe2 (C2/m): band gap 0 eV (a metal, no gap)."], "structure": {"cell": {"a": 3.708, "c": 20.865}, "sites": [["Nb", "3a", 0, 0, 0], ["Te", "3a", 0, 0, 0.2464], ["Te", "3a", 0, 0, 0.4208]], "relaxed_in": "r²SCAN+rVV10", "starting_structure": "a calculated one from the Open Quantum Materials Database"}, "ground_state": {"method": "r²SCAN+rVV10", "program": "dft", "energy_above_hull_meV_per_atom": 0, "band_gap_eV": 0.0, "band_gap_with_spin_orbit_eV": 0.0, "magnetic_order": "ferromagnetic", "kind_of_order_is_decided_in_this_method": false}, "notes_on_the_results": {"notes": ["It isn't counted as a half-metal in HSE06: the minority spin has a gap of 0.12 eV, but the Fermi level lies at or beyond its upper edge.", "The remaining notes are on the crystal's structure and ground state.", "The magnetic order is undecided, since the lowest states are too close to rank with confidence."]}, "run_times": {"this_property": ["HSE06 single point with band energies, 2 runs (3 atoms, 256 k-points, bands at 5 k-points, spin-polarised): 2.1 to 2.5 min each on 16 vCPUs (AMD EPYC).", "PBEsol+U single point, 4 runs (3 atoms, 32 k-points, spin-polarised): 3 to 6 s each on 4 vCPUs (AMD EPYC), summing to 18 s.", "PBEsol+U search for the lowest filling of the orbitals (3 atoms, 32 k-points, spin-polarised, light settings): 3 s on 4 vCPUs (AMD EPYC).", "Together these used 75 vCPU-minutes."]}}